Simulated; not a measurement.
{"formula": "Cs2AuHI6", "space_group": "I4/mmm", "property": "refractive index and optical absorption", "method": {"name": "r²SCAN+rVV10 by independent particles, moved to HSE06's gap, without excitons, local fields, phonons or spin–orbit coupling", "program": "dft", "known_error": "In our tests on 54 crystals with direct gaps over 1.2 eV, it missed the refractive index measured below the gap by 3% on average, while Abbe numbers were about a quarter too high, and absorption near the edge was often only half the measured."}, "notes": ["If p, d or f levels of Au and I form a band edge, spin–orbit coupling mixes them, which can brighten a weak or forbidden transition, though not one that parity forbids, and can shrink the spread between polarisations.", "The onsets share the error of HSE06's gap. In our one test on a compound with trivalent Cu, Ag or Au, the mixed-valent AgO, HSE06's gap was a few tenths of an eV narrower than the measured one, though it often overstates other metals' gaps between d levels.", "Coordinates of k are in the reciprocal axes of the conventional cell.", "The remaining notes are on the crystal's structure and ground state.", "With spin–orbit coupling a gap in r²SCAN+rVV10 is usually too narrow, so it needn't be nearer the real one than the gap without."], "caution": "Some of these results are doubtful; see the notes after them.", "structure": {"cell": {"a": 8.506, "c": 10.851}, "sites": [["Cs", "4d", 0, 0.5, 0.25], ["Au", "2a", 0, 0, 0], ["H", "2b", 0, 0, 0.5], ["I", "4e", 0, 0, 0.3228], ["I", "8h", 0.2206, 0.2206, 0]], "relaxed_in": "r²SCAN+rVV10", "starting_structure": "a calculated one from the Alexandria database"}, "values": {"refractive_index_at_long_wavelengths": 2.39, "electronic_permittivity": 5.7, "refractive_index_at_589_nm": 2.99, "refractive_index_at_589_nm_by_polarisation": {"across c": 3.3, "along c": 2.32}, "birefringence_at_long_wavelengths": 0.353, "birefringence_at_589_nm": 0.981, "abbe_number": null, "onset_of_direct_absorption_at_1_per_μm_eV": 1.65, "onset_above_band_gap_eV": 0.14, "onset_of_direct_absorption_at_10_per_μm_eV": 1.87, "direct_absorption_at_589_nm_per_μm": 24, "efficiency_of_an_ideal_solar_cell_0.5_μm_thick_by_direct_absorption_percent": 27.3}, "ground_state": {"method": "r²SCAN+rVV10", "program": "dft", "energy_above_hull_meV_per_atom": 6, "magnetic_order": "none"}, "notes_on_the_results": {"notes": ["Every transition is moved up by 0.53 eV, which makes the least direct gap 1.53 eV, as in HSE06. That is also its band gap, to within 0.02 eV.", "The transition across r²SCAN+rVV10's least direct gap, at the zone-boundary point k = (0.5, 0.5, 0), is forbidden or nearly so: its Kane energy 2|p|²/m is under 0.01 eV. The first transition at that point whose mean Kane energy is 1 eV or more lies 0.27 eV higher.", "Some polarisation reaches 1 per μm at 1.63 eV, and at 1.78 eV all of them do, a spread of 0.15 eV. By axis, it is first reached at 1.63 eV across c and 1.78 eV along c.", "Up to 9 eV, the mean ε₂, smoothed by 0.1 eV, has peaks of 7.2 at 2.4 eV, 9.9 at 4.6 eV and 6.7 at 7.2 eV.", "Light of 589 nm lies above the direct gap, so the index there is the real part of a complex one, which we haven't tested and which can change fast with the wavelength. The mean index doesn't rise from 656 nm to 486, where it is 3.19 and 1.70, so it has no Abbe number.", "Sunlight (AM1.5G) offers 28.5 mA/cm² above the band gap of 1.51 eV, of which a film 500 nm thick on a mirror, with no reflection at its front, absorbs 24.4. With only the radiative loss of a perfect absorber with that gap, a film's efficiency would be 27.3%.", "Spin–orbit coupling, which is left out, narrows the least direct gap by 0.11 eV, and may move the onsets by as much.", "In hindsight, the test on AgO probably shows no error of HSE06's.", "The remaining notes are on the crystal's structure and ground state.", "In our tests on compounds of Rh, Ir, Pd, Pt or Au with oxygen or a halogen, so narrow a gap in r²SCAN+rVV10 was typically 45 to 65% narrower than HSE06's, which may itself be too wide."]}, "run_times": {"this_property": ["HSE06 single point with band energies (10 atoms, 75 k-points, bands at 6 k-points): 52 s on 16 vCPUs (Intel Xeon).", "r²SCAN+rVV10 single point with independent-particle optics (10 atoms, 75 k-points, 136 bands, k·p interpolation between the k-points): 82 s on 4 vCPUs (Intel Xeon).", "r²SCAN+rVV10 single point with independent-particle optics (10 atoms, 75 k-points, 1 k-point for the optics, 18 empty bands): 49 s on 4 vCPUs (Intel Xeon).", "Together these used 23 vCPU-minutes."]}}